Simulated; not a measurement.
{"formula": "IrBiP", "space_group": "P2_1/c", "property": "dielectric response", "method": {"name": "r²SCAN perturbation theory, at 0 K", "program": "dft", "known_error": "In our tests of r²SCAN on salts of Pb or Bi, without spin–orbit coupling, the static permittivity was typically 17% from the measured one and up to 68% (12 crystals), and the electronic permittivity was typically 26% too low where it was over 10 (6 crystals)."}, "notes": ["The indices and the reflectance, at normal incidence, hold well below the gap and above the vibrations, and the polarisability is by Clausius and Mossotti's relation. A single permittivity is a mean over directions, and the single index and the reflectance follow from the mean electronic permittivity. The principal indices are listed lowest first, and the birefringence is their spread.", "Tensors have x along a and y in the plane of a and b, and a Born tensor is that of the atom at its site's listed position, with a row for each direction of the field.", "The listed frequencies are harmonic, at Γ and transverse, with each degenerate set given once. Stability away from Γ wasn't calculated.", "The remaining notes are on the crystal's structure and ground state.", "Without spin–orbit coupling, the gap in r²SCAN of a compound of Pb, Bi or Po can be far wider than the real one, as it is in PbTe and Bi₂Te₃."], "caution": "Some of these results are doubtful; see the notes after them.", "structure": {"cell": {"a": 6.415, "b": 6.31, "c": 6.387, "beta": 112.63}, "sites": [["Ir", "4e", 0.1953, 0.0253, 0.2001], ["Bi", "4e", 0.3444, 0.6243, 0.1426], ["P", "4e", 0.1435, 0.14, 0.8321]], "relaxed_in": "r²SCAN", "starting_structure": "a calculated one from the Open Quantum Materials Database"}, "values": {"static_permittivity": 38.5, "electronic_permittivity": 28.3, "ionic_permittivity": 10.2, "refractive_index": 5.32, "principal_refractive_indices": [4.881, 5.197, 5.839], "birefringence": 0.958, "reflectance_below_the_gap": 0.467, "electronic_polarisability_Å3_per_formula_unit": 12.8, "static_permittivity_tensor": [[36.6, 0, 0.8], [0, 45.0, 0], [0.8, 0, 34.0]], "electronic_permittivity_tensor": [[26.8, 0, 0.8], [0, 34.1, 0], [0.8, 0, 24.1]], "born_charges_e": [{"site": "Ir", "mean": -5.94, "tensor": [[-5.99, -1.17, -0.26], [-0.7, -5.63, 0.54], [-0.16, 0.26, -6.19]]}, {"site": "Bi", "mean": 3.02, "tensor": [[2.71, -0.23, 0.18], [0.14, 3.06, -0.23], [-0.13, 0.08, 3.28]]}, {"site": "P", "mean": 2.92, "tensor": [[3.28, -0.64, 0.07], [-0.99, 2.57, 0.49], [0.29, 0.06, 2.91]]}], "infrared_active_frequencies_cm-1": [93, 100, 120, 135, 142, 143, 148, 154, 155, 310, 313, 332, 337, 402, 405], "permittivity_that_each_adds": [0.0, 1.15, 0.86, 1.84, 0.47, 0.91, 1.59, 0.36, 0.4, 0.07, 1.17, 0.56, 0.51, 0.06, 0.28], "other_optical_frequencies_cm-1": [76, 80, 98, 99, 119, 123, 143, 149, 149, 159, 183, 189, 287, 293, 324, 346, 395, 454], "highest_polar_longitudinal_frequency_cm-1": 413}, "ground_state": {"method": "r²SCAN", "program": "dft", "energy_above_hull_meV_per_atom": 9, "magnetic_order": "none"}, "notes_on_the_results": {"notes": ["The k-mesh may be coarse for the vibrations. It wasn't refined further, since a small error in their forces would change the static permittivity by under 4%.", "The least direct gap is only 0.41 eV in r²SCAN, whose gaps are usually too narrow, and spin–orbit coupling is left out, so the electronic permittivity and the figures that follow from it may be far off.", "Of the 10.2 that the ions add to the mean permittivity, 1.84 comes from the vibration at 135 cm⁻¹ (kinetic energy 56% Bi and 42% Ir), 1.59 from that at 148 cm⁻¹ (65% Ir and 34% Bi) and 1.17 from that at 313 cm⁻¹ (91% P). The lowest vibration that adds 0.1 or more is at 100 cm⁻¹ (80% Bi and 17% Ir), and adds 1.15. The polar vibrations' mean frequency, weighted by what each adds and taken over inverse squares, is 147 cm⁻¹.", "The lowest optical vibration's kinetic energy is 80% Bi and 16% Ir, and the highest one's 98% P.", "The structure's symmetry forbids piezoelectricity."]}, "run_times": {"this_property": ["r²SCAN DFPT Γ-point phonons, permittivity and Born charges with their ground state (12 atoms, 180 k-points, 640-point k-mesh for the density and further k-points of its own for the field's response): 7.4 min on 16 vCPUs (Intel Xeon)."]}}